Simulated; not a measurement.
{"formula": "HgCdO2", "space_group": "R-3m", "property": "electronic permittivity and Born charges", "method": {"name": "HSE06 perturbation theory, with the ions held, on the structure from r²SCAN", "program": "dft", "known_error": "In our tests of HSE06 on 19 crystals without moments, the electronic permittivity was typically 2% from the measured one, and at worst 35% too low."}, "notes": ["The indices and the reflectance, at normal incidence, hold well below the gap and above the vibrations, and the polarisability is by Clausius and Mossotti's relation. A single permittivity is a mean over directions, and the single index and the reflectance follow from the mean electronic permittivity. The principal indices are listed lowest first, and the birefringence is their spread.", "Tensors have x along a and y in the plane of a and b, and a Born tensor is that of the atom at its site's listed position, with a row for each direction of the field.", "The structure's stability wasn't tested in HSE06.", "The values leave out spin–orbit coupling.", "The remaining notes are on the crystal's structure and ground state.", "The gap of an oxide of Zn, Cd, In or tetravalent Sn in r²SCAN is often half the real one."], "caution": "Some of these results are doubtful; see the notes after them.", "values": {"electronic_permittivity": 4.57, "refractive_index": 2.14, "principal_refractive_indices": [2.018, 2.018, 2.359], "birefringence": 0.342, "reflectance_below_the_gap": 0.131, "electronic_polarisability_Å3_per_formula_unit": 8.52, "electronic_permittivity_tensor": [[4.07, 0, 0], [0, 4.07, 0], [0, 0, 5.57]], "born_charges_e": [{"site": "Hg", "mean": 1.32, "tensor": [[0.46, 0, 0], [0, 0.46, 0], [0, 0, 3.05]]}, {"site": "Cd", "mean": 2.59, "tensor": [[2.49, 0, 0], [0, 2.49, 0], [0, 0, 2.78]]}, {"site": "O", "mean": -1.96, "tensor": [[-1.48, 0, 0], [0, -1.48, 0], [0, 0, -2.91]]}]}, "structure": {"cell": {"a": 3.49, "c": 18.682}, "sites": [["Hg", "3a", 0, 0, 0], ["Cd", "3b", 0, 0, 0.5], ["O", "6c", 0, 0, 0.1057]], "relaxed_in": "r²SCAN", "starting_structure": "a calculated one from the Materials Project"}, "ground_state": {"method": "r²SCAN", "program": "dft", "energy_above_hull_meV_per_atom": 0, "magnetic_order": "none"}, "notes_on_the_results": {"notes": ["Where the gap without exact exchange is narrow or closed, as it is here, HSE06's electronic permittivity can be far off."]}, "run_times": {"this_property": ["HSE06 single point (4 atoms, 196 k-points): 8 s on 16 vCPUs (AMD EPYC).", "HSE06 DFPT permittivity and Born charges with their ground state (4 atoms, 196 k-points): 2.6 min on 16 vCPUs (AMD EPYC).", "Together these used 44 vCPU-minutes."]}}